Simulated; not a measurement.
{"formula": "YPd6Ga4", "space_group": "P-6m2", "property": "Bader charges", "method": {"name": "r²SCAN, with Bader's analysis of the density", "program": "our DFT code", "known_error": "In our tests on over 100 crystals, our DFT code's and VASP's mean charges of an element differed by 0.01 e in the median, and by about 0.3 e at most, in perchlorates, where our DFT code's match a calculation with all the electrons."}, "notes": ["Sites are numbered by element in the order of the structure's list, and are given only where an element's atoms differ by 0.05 e or more.", "A Bader charge is not an oxidation state: in a salt it's usually smaller, and in an alloy it also counts how the atoms share the space.", "Our own script averages the atoms' charges, and gives any maximum of the density on a bond between two like atoms of a non-metal or metalloid to those atoms.", "Electrons between the atoms, as in an electride, count as an atom's unless the density has a maximum there."], "values": {"mean_charges_e": {"Y": 1.81, "Pd": -0.57, "Ga": 0.4}, "charges_of_unlike_sites_e": {"Pd1": -0.49, "Pd2": -0.65, "Ga1": 0.6, "Ga2": 0.33}, "mean_basin_volumes_Å3": {"Y": 15.8, "Pd": 18.3, "Ga": 13.2}}, "structure": {"cell": {"a": 7.288, "c": 3.875}, "sites": [["Y", "1a", 0, 0, 0], ["Pd", "3j", 0.5334, 0.4666, 0], ["Pd", "3k", 0.1979, 0.8021, 0.5], ["Ga", "1c", "1/3", "2/3", 0], ["Ga", "3k", 0.801, 0.199, 0.5]], "relaxed_in": "r²SCAN", "starting_structure": "a calculated one from the Alexandria database"}, "ground_state": {"method": "r²SCAN", "program": "our DFT code", "energy_above_hull_meV_per_atom": 0, "magnetic_order": "none"}, "run_times": {"this_property": ["Our DFT code, r²SCAN single point with Bader charges (11 atoms, 637 k-points): 40 s on 4 vCPUs (AMD EPYC)."]}}